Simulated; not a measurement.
{"formula": "LaScCu2Ga2", "space_group": "P-3m1", "property": "orbital make-up of the electronic states", "method": {"name": "r²SCAN, with Löwdin's projections of the states", "program": "our DFT code", "known_error": "In our tests on 61 crystals, our DFT code and VASP agreed within 0.05 eV on a centre and 1 point on a share nine times in ten, but another choice of orbitals often changes a share by 10 to 60% of itself, and typically moves a centre by 0.1 eV, or by 0.3 for an early metal's d and 0.7 for a metal's p."}, "notes": ["Our DFT code projects the states on free atoms' orbitals, made orthogonal by Löwdin's method, and our own script averages over energy, so counts and shares are approximate.", "A shell's centre is the mean energy of the middle 80% of its filled states, over all its element's atoms, and its marks are the means around their 10% and 90% points. Its count includes its share of the bonds, so a formally empty shell has one too.", "Energies are from the Fermi level, and states are counted down to −12 eV, or −17 for La 5d, Sc 3d, Ga 4s and Ga 4p. A shell may have gaps between its marks, so its centre is a mean and needn't be a level. Weight in a distant band can pull a mark far out, and the centre too.", "Densities of states are of both spins, and are converged to about 5%, except beside narrow peaks and in dips. Those at the Fermi level are averaged over about 0.1 eV, so beside a steep edge they take in its tail.", "The rest of the states lies in shells that aren't named, such as most elements' outer s, or in no orbital, as between the atoms. Most metals' empty p shells aren't projected on, so their neighbours' counts and shares take in part of that weight.", "The d shells of La and Sc are wide enough to take in part of the neighbours' states, so their weight in the filled states and at the Fermi level can be too high.", "The f shell of La is empty in the free atom, so its count is mixed in from other states, and its weight in the filled states and at the Fermi level depends much on the projection."], "structure": {"cell": {"a": 4.305, "c": 7.202}, "sites": [["La", "1a", 0, 0, 0], ["Sc", "1b", 0, 0, 0.5], ["Cu", "2d", "1/3", "2/3", 0.3149], ["Ga", "2d", "1/3", "2/3", 0.7012]], "relaxed_in": "r²SCAN", "starting_structure": "a calculated one from the Alexandria database"}, "values": {"filled_shells": {"La 5d": {"electrons_per_atom": 2.0, "centre_eV": -1.92, "lower_mark_eV": -5.8, "upper_mark_eV": -0.2}, "La 4f": {"electrons_per_atom": 0.1, "centre_eV": -1.34, "lower_mark_eV": -4.0, "upper_mark_eV": -0.2}, "Sc 3d": {"electrons_per_atom": 1.9, "centre_eV": -2.04, "lower_mark_eV": -5.7, "upper_mark_eV": -0.3}, "Cu 3d": {"electrons_per_atom": 9.6, "centre_eV": -3.22, "lower_mark_eV": -3.8, "upper_mark_eV": -2.6}, "Ga 4s": {"electrons_per_atom": 1.3, "centre_eV": -6.36, "lower_mark_eV": -8.0, "upper_mark_eV": -2.4}, "Ga 4p": {"electrons_per_atom": 2.7, "centre_eV": -1.99, "lower_mark_eV": -4.7, "upper_mark_eV": -0.4}}, "states_at_the_fermi_level_per_eV_per_atom": 0.45, "mean_states_per_eV_per_atom_in_ranges_from_the_fermi_level": {"−1.5 to 0 eV": 0.64, "−0.3 to 0 eV": 0.54, "0 to 0.3 eV": 0.5, "0 to 1.5 eV": 0.52}, "shares_at_the_fermi_level_percent": {"La 5d": 35, "Ga 4p": 31, "Sc 3d": 17, "Cu 3d": 8, "La 4f": 3, "Ga 4s": 1, "the rest": 6}, "states_at_the_fermi_level_per_eV_per_atom_of_its_element": {"La 5d": 0.93, "La 4f": 0.068, "Sc 3d": 0.47, "Cu 3d": 0.1, "Ga 4s": 0.015, "Ga 4p": 0.41}}, "ground_state": {"method": "r²SCAN", "program": "our DFT code", "energy_above_hull_meV_per_atom": 0, "magnetic_order": "none"}, "notes_on_the_results": {"notes": ["Within 1.5 eV of the Fermi level the density of states, per eV and atom and averaged over about 0.1 eV, is highest (1.06) at −0.45 eV. It stays above half of that from −1.23 to −0.12 eV. Within 1.5 eV of the Fermi level it is lowest (0.35) at the lower end of that range."]}, "run_times": {"this_property": ["Our DFT code, r²SCAN single point with density of states (6 atoms, 500 k-points, 2,916-point k-mesh for the density of states): 17 s on 16 vCPUs (AMD EPYC)."]}}